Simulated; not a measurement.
{"formula": "TiNiPdAu", "space_group": "I-4m2", "property": "plasma frequency and Fermi velocity", "method": {"name": "r²SCAN", "program": "The DFT code and BoltzTraP2 26.3.1", "known_error": "In our tests on 28 metals, its plasma frequencies missed the measured ones by 13% in the median and were mostly too high, most of all in the magnets Fe and FeSn, at 1.7 and 2.6 times the measured."}, "notes": ["BoltzTraP2 interpolated the bands from 301 irreducible k-points. The sums over the Fermi surface are at 300 K, without spin–orbit coupling. The plasma frequency is Drude's, unscreened. All electrons are taken to have one mean free path λ, which isn't calculated. Correlations that make electrons heavier are left out."], "structure": {"cell": {"a": 3.86, "c": 7.71}, "sites": [["Ti", "2a", 0, 0, 0], ["Ni", "2c", 0, 0.5, 0.25], ["Pd", "2d", 0, 0.5, 0.75], ["Au", "2b", 0, 0, 0.5]], "relaxed_in": "r²SCAN", "starting_structure": "a calculated one from the Alexandria database"}, "values": {"plasma_frequency_eV": 4.12, "rms_fermi_velocity_1e5_m_per_s": 4.98, "resistivity_times_mean_free_path_1e-16_ohm_m2": 15.0, "lowest_plasma_frequency_eV": 3.96, "highest_plasma_frequency_eV": 4.42, "resistivity_times_mean_free_path_along_best_axis_1e-16_ohm_m2": 12.8, "resistivity_times_mean_free_path_along_worst_axis_1e-16_ohm_m2": 16.4}, "ground_state": {"method": "r²SCAN", "program": "dft", "energy_above_hull_meV_per_atom": 54, "magnetic_order": "none"}, "notes_on_the_results": {"notes": ["The plasma frequency is 3.96 eV in the ab plane and 4.42 along c, with a root mean square of 4.12. On their own k-mesh, these sums have 0.38 states per eV and atom at the Fermi level.", "The resistivity times λ is 16.4 × 10⁻¹⁶ Ω m² in the ab plane and 12.8 along c, with a harmonic mean of 15.0."]}, "run_times": {"this_property": ["r²SCAN single point with band energies, 3 runs (4 atoms, 800 k-points): from 11 s (bands at 163 k-points) to 18 s (bands at 320 k-points) on 4 vCPUs (AMD EPYC), summing to 44 s.", "BoltzTraP2, band interpolation and Boltzmann transport, 2 runs (4 atoms, 4 bands): 11 s (301 irreducible k-points) and 12 s (163 irreducible k-points) on 4 vCPUs (Intel Xeon).", "Together these used 4.5 vCPU-minutes."]}}